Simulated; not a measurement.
{"formula": "ZnB3O4(OH)3", "space_group": "P2_1/c", "property": "refractive index and optical absorption", "method": {"name": "r²SCAN by independent particles, moved to HSE06's gap, without excitons, local fields, phonons or spin–orbit coupling", "program": "dft", "known_error": "In our tests on 54 crystals with direct gaps over 1.2 eV, it missed the refractive index measured below the gap by 3% on average, while Abbe numbers were about a quarter too high, and absorption near the edge was often only half the measured."}, "notes": ["The onsets share the error of HSE06's gap. In our tests on 19 crystals other than halides to which it gave over 6 eV, HSE06 missed the measured gap, mostly an edge of absorption, by 0.65 eV on average, and was usually too narrow.", "The remaining notes are on the crystal's structure and ground state.", "The gap in r²SCAN is typically 20 to 30% too narrow, by our tests."], "structure": {"cell": {"a": 6.839, "b": 9.768, "c": 8.658, "beta": 122.05}, "sites": [["Zn", "4e", 0.222, 0.2145, 0.1532], ["H", "4e", 0.2218, 0.0784, 0.4], ["H", "4e", 0.3007, 0.0274, -0.0259], ["H", "4e", 0.4316, 0.6587, 0.7874], ["B", "4e", 0.107, 0.6632, 0.2123], ["B", "4e", 0.2345, 0.6717, 0.9858], ["B", "4e", 0.4215, 0.5106, 0.2499], ["O", "4e", 0.0776, 0.7095, 0.0331], ["O", "4e", 0.1281, 0.1531, 0.321], ["O", "4e", 0.2274, 0.7236, 0.8379], ["O", "4e", 0.2273, 0.5351, 0.2684], ["O", "4e", 0.3563, 0.0654, 0.0968], ["O", "4e", 0.395, 0.5746, 0.0864], ["O", "4e", 0.4502, 0.1392, 0.7415]], "relaxed_in": "r²SCAN", "starting_structure": "a measured one from the Crystallography Open Database"}, "values": {"refractive_index_at_long_wavelengths": 1.58, "electronic_permittivity": 2.5, "refractive_index_at_589_nm": 1.59, "refractive_index_at_589_nm_by_polarisation": {"along b": 1.58, "at 53° from a": 1.58, "at 21° from c": 1.61}, "birefringence_at_long_wavelengths": 0.027, "birefringence_at_589_nm": 0.027, "abbe_number": 87, "onset_of_direct_absorption_at_1_per_μm_eV": 7.47, "onset_above_band_gap_eV": 0.56, "onset_of_direct_absorption_at_10_per_μm_eV": 8.37, "direct_absorption_at_589_nm_per_μm": 0, "efficiency_of_an_ideal_solar_cell_0.5_μm_thick_by_direct_absorption_percent": 0.0}, "ground_state": {"method": "r²SCAN", "program": "dft", "energy_above_hull_meV_per_atom": 1, "magnetic_order": "none"}, "notes_on_the_results": {"notes": ["Every transition is moved up by 1.37 eV, which makes the least direct gap 6.91 eV, as in HSE06. That is also its band gap.", "The transition across r²SCAN's least direct gap, at Γ, is weak: its Kane energy 2|p|²/m is 0.06 eV, as a mean over polarisations. The first transition at that point whose mean Kane energy is 1 eV or more lies 0.56 eV higher.", "Direct absorption that is under 1 per μm, but can still matter in a thick piece, begins at the least direct gap of 6.91 eV.", "Some polarisation reaches 1 per μm at 7.24 eV, and at 7.54 eV all of them do, a spread of 0.31 eV. The first polarisation lies at 54° from a and the last along b, 90° apart.", "Up to 14 eV, the mean ε₂, smoothed by 0.1 eV, has a peak of 2.0 at 10.7 eV."]}, "run_times": {"this_property": ["HSE06 single point with band energies (56 atoms, 12 k-points, bands at 6 k-points): 33 s on 16 vCPUs (AMD EPYC).", "r²SCAN single point with independent-particle optics (56 atoms, 40 k-points, 265 bands, k·p interpolation between the k-points): 51 s on 16 vCPUs (AMD EPYC).", "r²SCAN single point with independent-particle optics (56 atoms, 40 k-points, 1 k-point for the optics, 93 empty bands): 22 s on 16 vCPUs (AMD EPYC).", "Together these used 28 vCPU-minutes."]}}